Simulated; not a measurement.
{"title": "A matched pair for the selective deposition of HfO₂: Hf(MeCp)₂Me₂, with SiMe₂(NMe₂)₂ as the inhibitor, on W(110) and on Si₃N₄", "precursor": "Hf(MeCp)₂Me₂ [dimethylbis(methylcyclopentadienyl)hafnium]", "inhibitor": "SiMe₂(NMe₂)₂ [bis(dimethylamino)dimethylsilane]", "co-reactant": "H₂O [water]", "series": ["Selective deposition: each precursor, after SiMe₂(NMe₂)₂ [bis(dimethylamino)dimethylsilane], on two surfaces. The first is bare W(110), and the second is amorphous Si₃N₄ with 4.3 NH₂ and 4.3 NH per nm²", "Selective deposition: Hf(MeCp)₂Me₂ [dimethylbis(methylcyclopentadienyl)hafnium], after each inhibitor, on two surfaces. The first is bare W(110), and the second is amorphous Si₃N₄ with 4.3 NH₂ and 4.3 NH per nm²"], "method": "Plane-wave PAW DFT, on periodic slabs. Learned potentials quenched any glass and proposed the poses and paths, and r²SCAN+rVV10 refined the lowest, so it gives the structures, bond lengths and charges. The other functionals' energies are single points on those structures, with hybrids only where the slab has a gap. A lower pose or path may exist, and only a few sorts of first reaction were searched. On a layer those were up to three sorts at what is left of the surface, and one attack on the inhibitor.", "known_errors": "Such calculations failed our test of whether they predict a measured selectivity. A kinetic rule, which we fixed beforehand, turned their energies into a call of growth on one surface, on the other, or with no selectivity. It was right for 22 of 50 published cases (44%), where always saying “no selectivity” is right for 25. Of the 25 selective cases it got 6 and had 3 backwards, and it called 9 of the other 25 selective. Where all the functionals agreed it was right for 19 of 38. On 24 further cases it got 11, as does that same guess. This tests the slabs, the energies and that rule together, and says nothing of any one energy's accuracy. The simpler comparisons of rates that are given here weren't tested themselves, and neither they nor the methods' agreement should be read as a forecast of whether or where a film grows. Each surface is one small, ideal patch, which is taken to stay as it is. A rate is that of the most reactive site that was found, however scarce, so a face with few such sites can seem as reactive as one with many. Steps, grain boundaries, dirt, later reactions, the precursor's decomposition in the gas and the growth of nuclei are left out, so a ratio of first steps' rates isn't a film's selectivity. This method's transition states missed our check against measurements: r²SCAN+rVV10 put 18 of 19, mostly of small molecules on silicon and metals, lower against the gas than experiments do, and was off by 0.38 eV on average (76% of their mean size, or 3.7 decades in a rate at 250 °C), and rev-vdW-DF2 by 0.30 eV (59%). A second check judged r²SCAN+rVV10's mean errors by pass marks that we fixed beforehand. Its measurements are mostly of small molecules, and its desorptions mostly of weakly bound ones, near 200 K. The 55 free-energy barriers to desorption from metals were 22% off, mostly too high, which passes, but is no better than guessing one value for all (rev-vdW-DF2 was 30% off, mostly too low, and misses). Without Au and Ag r²SCAN+rVV10's error is 32%, which would miss. The 31 on bare oxides and graphite were 18% off, which passes (rev-vdW-DF2 was 29% off, and misses). The 20 prefactors of desorption were 1.5 decades off, mostly too high, which only just passes, but is no better than guessing one value for all. The 16 free-energy barriers to a first reaction on metals were 26% off, mostly too low, which misses (rev-vdW-DF2 was 26% off, mostly too low, and misses). The 14 free-energy barriers to a layer's decomposition on metals were 51% off, mostly too high, which misses, and is no better than guessing one value for all (rev-vdW-DF2 was 50% off, and misses). The worst was four times too high, in a perfect layer that left its fragments no free site, and 3 more layers gave no value. The 10 chances that a precursor reacts at a collision were 4.2 decades off, too high in 8, which misses, and is no better than guessing one value for all (rev-vdW-DF2 was 4.0 decades off, too high in 8, and misses). About half of those references are our estimates from the dose that saturates a face, whereas the calculation is for its best site. The 12 chances that H₂ or CH₄ reacts at a collision with a metal were 1.6 decades off, too high in 12, which passes (rev-vdW-DF2 was 1.0 decades off, too high in 10, and passes). The 43 full layers' densities were 27% off, which misses. On metals the outcome was right for 42 of 43 molecules that react on heating, and 18 of 27 that leave whole, which misses. Another 5 of its slowest cases hadn't ended. No rate was checked for a precursor of Mo, Ru or Hf, on a native oxide, or for any precursor on a layer. The Si₃N₄ slab isn't in its lowest form. The values here count from the slab as it was prepared, unless they say otherwise.", "definitions": "Energies are electronic ones, in eV, with no zero-point term. A binding energy, a top and a reaction energy count from the surface and the molecule apart, and are negative where they lie lower. A reaction's top is its highest saddle, or what stands in for one, and its products may lie higher still. Its barrier is that top above the whole molecule's bound state, as it's given. No barrier was searched between that state and the gas or a path's start, so the desorption barrier is taken as the binding's size. A reaction's values are those of the site where its path was followed, and its product may lie lower at another. A table of the fastest reaction's rates takes each method's own fastest at each temperature. But on a layer each reaction's way in from the gas was followed too, and gives the top where it's the harder step. A layer's loss counts from the intact layer, with any co-reactant apart. It's that of one of the better-held molecules, so a weaker one may go sooner, and the last ones later. A method that has no value for it is given r²SCAN+rVV10's in the fates. Those and the uptakes are a freshly dosed layer's, before any co-reactant. A star marks what is bound to the surface, and ·H a molecule or ligand that has taken up a hydrogen.", "rates": {"about": "Rates are by transition-state theory, from each named method's energies on r²SCAN+rVV10's structures, with a value for each temperature. The spread is the range of the methods' logarithms. rev-vdW-DF2 and optB88-vdW are close kin, so their agreement shows little. Gases are ideal, with their translation, rigid rotation, symmetry number and spin. Calculated vibrations are r²SCAN+rVV10's harmonic ones, of the whole molecule and of the surface's light atoms that it engages. A small imaginary one counts as real, and any under 50 cm⁻¹ is raised to that. Estimated vibrations come from a rule of ours, which turns a gas's rigid motions into soft vibrations and is fitted to calculated ones, so their prefactors are only typical ones. On 919 calculated states, most of them outside that fit, it misses the free energy's thermal part by 12% on average (about 13-fold in a rate at 280 °C), and by far more with bulky ligands, so it's shifted to match a like calculated state where there is one. For a bulky precursor that is bonded or reacting on an insulator's layer, that shift instead comes from fits of ours to how tightly its structure is held, made on about 4,000 calculated states. With each face left out in turn, they miss those states' thermal part by 5% on average (about threefold in a rate at 250 °C). They're less sure in the most crowded states, and at a top that is no saddle. On a conductor's layer the same fits are used, and are less sure, since they were made on insulators. They're corrected there by half of their mean miss on the clean face, for that precursor or else for others. Every site is taken to cover 0.2 nm², to match the calculated one, to ignore its neighbours and to trap each molecule that strikes it while it's empty. Desorption follows from that by detailed balance. “At once” marks a constant over kT/h, about 10¹³ s⁻¹, where this theory fails and no spread is given. A reaction's rate is how fast an unreacted site is converted for good, if that were its only reaction. A product can fall back until its by-product leaves, or until a further step uses it up, which is assumed to take a second. Only the time that a site spends unreacted is counted, so a rate can exceed that step's. A layer's group that leaves as a molecule counts as lost only once it's in the gas. An H atom that splits off an arriving molecule on a metal is assumed not to return. The rate includes the wait for a molecule, so it can't exceed the collisions, and methods that all reach that limit may still differ on the barrier. Tunnelling, other conformers and a weakly bound molecule's free gliding are left out, so the spread isn't the whole error. These are single steps on an ideal face, and not rates of growth.", "celsius": [150, 250, 350], "pressures_Pa": {"precursor": 10, "inhibitor": 100, "co-reactant": 100}}, "surfaces": {"W(110)": {"is": "bare W(110)", "work_function_eV": {"r²SCAN+rVV10": 4.99}}, "Si₃N₄": {"is": "amorphous Si₃N₄ with 4.3 NH₂ and 4.3 NH per nm²", "note": "This is one patch of 1.2 nm² of one glass, whose sites differ from each other and from other patches'. Its top has tetrahedra that share an edge, which may be unusually reactive.", "slab's_band_edges_from_the_vacuum_eV": {"r²SCAN+rVV10": {"highest_filled": -4.53, "lowest_empty": -0.76}, "HSE06-D3(BJ)": {"highest_filled": -5.15, "lowest_empty": -0.75}}}}, "precursor_on_the_clean_surfaces": {"Si₃N₄": {"cell": "2.33 nm², 210 atoms before the gas, 1×1 k-points and 510 eV", "whole_molecule": {"held_by": "no bond or hydrogen bond, going by distances", "shortest_distances_Å": {"its C to the face's H": 2.36}, "bader_charge_of_the_bound_molecule_e": 0.0, "binding_energy_eV": {"r²SCAN+rVV10": -0.89, "rev-vdW-DF2": -0.75, "optB88-vdW": -1.0, "HSE06-D3(BJ)": -1.01, "ωB97M-V": -0.97, "spread": "0.26 eV (29%)"}, "vibrations": "calculated", "desorption": {"log10_prefactor_per_second_at_250_C": 17.9, "log10_rate_constant_per_second": {"r²SCAN+rVV10": [8.5, 10.3, 11.5], "rev-vdW-DF2": [10.2, 11.7, 12.7], "optB88-vdW": [7.2, 9.3, 10.6], "HSE06-D3(BJ)": [7.2, 9.2, 10.6], "ωB97M-V": [7.6, 9.6, 10.9], "spread": [3.0, 2.5, 2.1]}}}, "fastest_reaction_by_r²SCAN+rVV10_at_250_C": {"equation": "N–H* + Hf(MeCp)₂Me₂ → N–Hf(MeCp)₂Me* + CH₄", "sort": "exchange of its Me with the face's N–H", "lengths_at_its_top_Å": {"N–H, parting": 1.32, "Hf–C, parting": 2.58, "H–C, forming": 1.35, "Hf–N, forming": 2.34}, "reaction_energy_with_the_by_product_in_the_gas_eV": {"r²SCAN+rVV10": -2.01, "rev-vdW-DF2": -1.93, "optB88-vdW": -2.21, "HSE06-D3(BJ)": -2.21, "ωB97M-V": -2.13, "spread": "0.28 eV (14%)"}, "desorption_barrier_of_the_by_product_eV": {"r²SCAN+rVV10": 0.21, "rev-vdW-DF2": 0.18, "optB88-vdW": 0.24, "HSE06-D3(BJ)": 0.22, "ωB97M-V": 0.22, "spread": "0.06 eV (29%)"}, "vibrations": "calculated", "log10_prefactor_per_second_at_250_C": 10.8}, "log10_rate_of_the_fastest_reaction_per_site_per_second": {"r²SCAN+rVV10": [-5.0, -4.6, -4.4], "rev-vdW-DF2": [-6.4, -5.8, -5.3], "optB88-vdW": [-3.7, -3.6, -3.5], "HSE06-D3(BJ)": [-3.3, -3.3, -3.3], "ωB97M-V": [-5.9, -5.4, -5.1], "spread": [3.1, 2.5, 2.0]}, "other_reactions": [{"equation": "N–H* + Hf(MeCp)₂Me₂ → N–Hf(MeCp)Me₂* + MeCpH", "r²SCAN+rVV10": {"reaction_energy_with_the_by_product_in_the_gas_eV": 0.38}}]}}, "inhibitor_on_the_clean_surfaces": {"W(110)": {"cell": "1.13 nm², 64 atoms before the gas, 3×3 k-points and 510 eV", "whole_molecule": {"held_by": "2 bonds between its N and the face's W", "shortest_distances_Å": {"its N to the face's W": 2.38}, "its_most_stretched_bond": "Si–N, by 5%", "bader_charge_of_the_bound_molecule_e": -0.11, "binding_energy_eV": {"r²SCAN+rVV10": -1.95, "rev-vdW-DF2": -1.6, "optB88-vdW": -1.61, "spread": "0.35 eV (18%)"}, "vibrations": "calculated", "desorption": {"log10_prefactor_per_second_at_250_C": 20.9, "log10_rate_constant_per_second": {"r²SCAN+rVV10": [-1.4, 2.9, 5.7], "rev-vdW-DF2": [2.7, 6.2, 8.5], "optB88-vdW": [2.5, 6.1, 8.4], "spread": [4.1, 3.3, 2.8]}}}, "fastest_reaction_by_r²SCAN+rVV10_at_250_C": {"equation": "SiMe₂(NMe₂)₂ → C₆H₁₇N₂Si* + H*, by C–H scission", "sort": "scission of one of its C–H bonds", "lengths_at_its_top_Å": {"C–H, parting": 1.41}, "bader_charge_of_the_gas's_atoms_at_its_end_e": -0.96, "barrier_eV": {"r²SCAN+rVV10": 0.21, "rev-vdW-DF2": 0.23, "optB88-vdW": 0.34, "spread": "0.13 eV (62%)"}, "top_eV": {"r²SCAN+rVV10": -1.74, "rev-vdW-DF2": -1.37, "optB88-vdW": -1.27, "spread": "0.47 eV (27%)"}, "vibrations": "calculated and estimated", "log10_prefactor_per_second_at_250_C": 12.4}, "log10_rate_of_the_fastest_reaction_per_site_per_second": {"r²SCAN+rVV10": [5.3, 5.3, 5.2], "rev-vdW-DF2": [5.3, 5.3, 5.2], "optB88-vdW": [5.3, 5.3, 5.2], "spread": [0.0, 0.0, 0.0]}, "other_reactions": [{"equation": "SiMe₂(NMe₂)₂ → SiMe₂(NMe₂)* + NMe₂*", "doubts": ["Some of these results are doubtful; see the notes after them."], "notes_on_the_results": {"doubts": ["On its path the molecule comes near its periodic image, so the values include that contact.", "Its reaction energy is that of a lower form of the product, to which no way was calculated."]}}]}, "Si₃N₄": {"cell": "1.16 nm², 105 atoms before the gas, 1×1 k-points and 510 eV", "whole_molecule": {"held_by": "1 hydrogen bond between its N and the face's H", "shortest_distances_Å": {"its N to the face's H": 2.31}, "bader_charge_of_the_bound_molecule_e": 0.0, "binding_energy_eV": {"r²SCAN+rVV10": -0.75, "rev-vdW-DF2": -0.66, "optB88-vdW": -0.92, "HSE06-D3(BJ)": -0.81, "ωB97M-V": -0.87, "spread": "0.26 eV (35%)"}, "vibrations": "calculated", "desorption": {"log10_prefactor_per_second_at_250_C": 18.2, "log10_rate_constant_per_second": {"r²SCAN+rVV10": [10.6, 12.0, 13.0], "rev-vdW-DF2": [11.7, 12.9, "at once"], "optB88-vdW": [8.6, 10.4, 11.7], "HSE06-D3(BJ)": [9.9, 11.5, 12.5], "ωB97M-V": [9.2, 11.0, 12.1], "spread": [3.1, 2.5, null]}}}, "fastest_reaction_by_r²SCAN+rVV10_at_250_C": {"equation": "N–H* + SiMe₂(NMe₂)₂ → N–SiMe₂(NMe₂)* + HNMe₂", "sort": "exchange of its NMe₂ with the face's N–H", "lengths_at_its_top_Å": {"N–H, parting": 1.69, "H–N, forming": 1.07, "Si–N, forming": 2.45}, "barrier_eV": {"r²SCAN+rVV10": 1.43, "rev-vdW-DF2": 1.38, "optB88-vdW": 1.43, "HSE06-D3(BJ)": 1.43, "ωB97M-V": 1.49, "spread": "0.11 eV (8%)"}, "top_eV": {"r²SCAN+rVV10": 0.68, "rev-vdW-DF2": 0.72, "optB88-vdW": 0.5, "HSE06-D3(BJ)": 0.61, "ωB97M-V": 0.62, "spread": "0.22 eV (32%)"}, "reaction_energy_with_the_by_product_in_the_gas_eV": {"r²SCAN+rVV10": -0.47, "rev-vdW-DF2": -0.41, "optB88-vdW": -0.56, "HSE06-D3(BJ)": -0.62, "ωB97M-V": -0.55, "spread": "0.21 eV (45%)"}, "desorption_barrier_of_the_by_product_eV": {"r²SCAN+rVV10": 0.43, "rev-vdW-DF2": 0.41, "optB88-vdW": 0.52, "HSE06-D3(BJ)": 0.48, "ωB97M-V": 0.45, "spread": "0.11 eV (26%)"}, "vibrations": "calculated", "log10_prefactor_per_second_at_250_C": 11.3}, "log10_rate_of_the_fastest_reaction_per_site_per_second": {"r²SCAN+rVV10": [-10.9, -9.2, -8.0], "rev-vdW-DF2": [-11.4, -9.6, -8.3], "optB88-vdW": [-8.8, -7.5, -6.6], "HSE06-D3(BJ)": [-10.1, -8.6, -7.5], "ωB97M-V": [-10.3, -8.7, -7.6], "spread": [2.6, 2.1, 1.7]}}}, "inhibitor_layers": {"W(110)": {"form": "a layer of SiC₄H₁₂N and C₂H₆N from SiMe₂(NMe₂)₂, held by Si–W and N–W bonds (SiMe₂(NMe₂)₂ → SiC₄H₁₂N* + C₂H₆N*)", "molecules_in_the_cell": 2, "molecules_per_nm2": 1.3, "height_Å": 4.6, "bonds_to_the_face_of_its_largest_fragment": {"Si–W": {"for_each_molecule": 2.0, "mean_Å": 2.73}, "N–W": {"for_each_molecule": 1.0, "mean_Å": 2.28}}, "share_of_the_face_hidden_from_above": 0.83, "widest_opening_from_above_Å": 2.0, "widest_opening_with_one_missing_Å": 6.2, "energy_of_adding_the_first_eV": {"r²SCAN+rVV10": -3.34, "rev-vdW-DF2": -3.0, "optB88-vdW": -2.93, "spread": "0.41 eV (12%)"}, "loss_by_heat": {"equation": "C₄H₁₂NSi* → CH₃* + C₃H₉NSi*", "doubts": ["Only the scission of one of each molecule's Si–C bonds was searched. Its other bonds may part far sooner.", "Some of these results are doubtful; see the notes after them."], "top_eV": {"r²SCAN+rVV10": 0.74, "rev-vdW-DF2": 0.73, "optB88-vdW": 0.76, "spread": "0.03 eV (4%)"}, "reaction_energy_eV": {"r²SCAN+rVV10": 0.48, "rev-vdW-DF2": 0.46, "optB88-vdW": 0.49, "spread": "0.03 eV (6%)"}, "vibrations": "calculated and estimated", "log10_rate_of_crossing_its_top_per_molecule_per_second": {"r²SCAN+rVV10": [4.2, 5.9, 7.0], "rev-vdW-DF2": [4.4, 6.0, 7.1], "optB88-vdW": [4.0, 5.7, 6.9], "spread": [0.4, 0.3, 0.2]}, "notes_on_the_results": {"doubts": ["By r²SCAN+rVV10 at 250 °C its product mostly falls back, so its rate of crossing is an upper limit on its decomposing by this path.", "In C₄H₁₂NSi* → CH₃* + C₃H₉NSi* nothing was followed to the gas. Its products lie where the path ended, which may be far above their lowest places. So the molecule may decompose nearly as fast as it crosses that top."]}}, "loss_by_H₂O": {"equation": "C₄H₁₂NSi* + H₂O → C₄H₁₃NOSi + H*", "doubts": ["Some of these results are doubtful; see the notes after them."], "top_eV": {"r²SCAN+rVV10": -0.08, "rev-vdW-DF2": 0.04, "optB88-vdW": 0.07, "spread": "0.15 eV"}, "reaction_energy_with_the_by_product_in_the_gas_eV": {"r²SCAN+rVV10": 0.48, "rev-vdW-DF2": 0.45, "optB88-vdW": 0.45, "spread": "0.03 eV (6%)"}, "vibrations": "calculated", "log10_rate_per_molecule_per_second": {"r²SCAN+rVV10": [-5.7, -0.9, 2.3], "rev-vdW-DF2": [-2.1, 1.9, 2.4], "optB88-vdW": [-2.4, 1.7, 2.1], "spread": [3.6, 2.8, 0.3]}, "notes_on_the_results": {"doubts": ["Its path passes through a minimum at -1.71 eV in r²SCAN+rVV10, and its rate includes the wait there, with another state's vibrations standing in for that minimum's.", "The layer is crowded, in that its weakest molecule gains 0.4 eV less than a lone one in r²SCAN+rVV10. Any one molecule's loss can relieve that, so a fast loss may only thin the layer."]}}}, "Si₃N₄": {"no_layer": "No layer was built, since by r²SCAN+rVV10 the whole molecule leaves within a second even at 100 °C, and no reaction that was found would leave a lasting product within an hour at 1 kPa and up to 400 °C."}}, "precursor_on_a_full_layer": {"W(110)": {"note": "These take the layer as given, though r²SCAN+rVV10 doesn't show it to stay at 150 or 250 or 350 °C.", "cell": "1.48 nm², with 138 atoms in the slab and its layer, 2×2 k-points and a cutoff of 510 eV", "not_searched": ["The clean face's reaction Hf(MeCp)₂Me₂ → Hf(MeCp)₂Me* + Me* wasn't searched here."], "whole_molecule": {"held_by": "no bond or hydrogen bond, going by distances", "shortest_distances_Å": {"its H to an inhibitor's H": 2.16}, "height_of_its_Hf_above_the_undisturbed_layer's_highest_heavy_atom_Å": 3.4, "bader_charge_of_the_bound_molecule_e": -0.02, "binding_energy_eV": {"r²SCAN+rVV10": -0.7, "rev-vdW-DF2": -0.58, "optB88-vdW": -0.84, "spread": "0.26 eV (37%)"}, "vibrations": "estimated", "desorption": {"log10_prefactor_per_second_at_250_C": 18.4, "log10_rate_constant_per_second": {"r²SCAN+rVV10": [11.4, 12.7, "at once"], "rev-vdW-DF2": [12.8, "at once", "at once"], "optB88-vdW": [9.7, 11.4, 12.5], "spread": [3.1, null, null]}}}, "fastest_reaction_by_r²SCAN+rVV10_at_250_C": {"equation": "Hf(MeCp)₂Me₂ → C₁₄H₁₉Hf* + H*, by C–H scission", "doubts": ["Some of these results are doubtful; see the notes after them."], "sort": "scission of one of its C–H bonds", "lengths_at_its_top_Å": {"C–H, parting": 1.46}, "barrier_eV": {"r²SCAN+rVV10": 1.59, "rev-vdW-DF2": 1.67, "optB88-vdW": 1.71, "spread": "0.12 eV (8%)"}, "reaction_energy_eV": {"r²SCAN+rVV10": -0.03, "rev-vdW-DF2": 0.35, "optB88-vdW": 0.17, "spread": "0.38 eV"}, "vibrations": "estimated", "log10_prefactor_per_second_at_250_C": 12.2, "notes_on_the_results": {"doubts": ["By r²SCAN+rVV10 at 250 °C its H could return within a second, so its rate holds only if that H is carried off.", "The search moved inhibitors by up to 2.6 Å across the face, and the energies include that. No barrier to those moves was calculated, so the layer may block more than this shows."]}}, "log10_rate_of_the_fastest_reaction_per_site_per_second": {"r²SCAN+rVV10": [-11.1, -9.4, -8.2], "rev-vdW-DF2": [-13.4, -11.3, -9.8], "optB88-vdW": [-10.8, -9.2, -8.1], "spread": [2.6, 2.1, 1.7]}}}, "precursor_on_a_layer_with_one_molecule_missing": {"W(110)": {"note": "These take the layer as given, though r²SCAN+rVV10 doesn't show it to stay at 150 or 250 or 350 °C.", "cell": "1.48 nm², with 111 atoms in the slab and its layer, 2×2 k-points and a cutoff of 510 eV", "doubts": ["Some of these results are doubtful; see the notes after them."], "not_searched": ["No further reaction was searched, since in the learned potential the precursor reacts freely with the face itself."], "whole_molecule": {"held_by": "bonding of its Hf to the face's W, bonding of its C to the face's W and bonding of its H to the face's W", "shortest_distances_Å": {"its Hf to the face's W": 2.83, "its C to the face's W": 2.16}, "height_of_its_Hf_above_the_undisturbed_layer's_highest_heavy_atom_Å": -1.0, "bader_charge_of_the_bound_molecule_e": -1.44, "binding_energy_eV": {"r²SCAN+rVV10": -1.94, "rev-vdW-DF2": -1.51, "optB88-vdW": -1.35, "spread": "0.59 eV (30%)"}, "vibrations": "estimated", "desorption": {"log10_prefactor_per_second_at_250_C": 19.1, "log10_rate_constant_per_second": {"r²SCAN+rVV10": [-4.9, -0.3, 2.8], "rev-vdW-DF2": [0.2, 3.9, 6.3], "optB88-vdW": [2.1, 5.4, 7.6], "spread": [7.0, 5.7, 4.8]}}}, "fastest_reaction_by_r²SCAN+rVV10_at_250_C": {"equation": "Hf(MeCp)₂Me₂ → C₁₄H₁₉Hf* + H*, by C–H scission", "sort": "scission of one of its C–H bonds", "lengths_at_its_top_Å": {"C–H, parting": 1.52}, "barrier_eV": {"r²SCAN+rVV10": 0.23, "rev-vdW-DF2": 0.24, "optB88-vdW": 0.27, "spread": "0.04 eV (17%)"}, "top_eV": {"r²SCAN+rVV10": -1.71, "rev-vdW-DF2": -1.27, "optB88-vdW": -1.08, "spread": "0.63 eV (37%)"}, "reaction_energy_eV": {"r²SCAN+rVV10": -2.81, "rev-vdW-DF2": -2.26, "optB88-vdW": -2.06, "spread": "0.75 eV (27%)"}, "vibrations": "estimated", "log10_prefactor_per_second_at_250_C": 12.5, "notes_on_the_results": {"doubts": ["Its own way in had a hump, which isn't counted, since in the learned potential another pose gets to the face more easily. No path between the two was searched."]}}, "log10_rate_of_the_fastest_reaction_per_site_per_second": {"r²SCAN+rVV10": [4.1, 4.1, 4.0], "rev-vdW-DF2": [4.1, 4.1, 4.0], "optB88-vdW": [4.1, 4.1, 4.0], "spread": [0.0, 0.0, 0.0]}, "notes_on_the_results": {"doubts": ["The search moved inhibitors by up to 2.5 Å across the face, and the energies include that. No barrier to those moves was calculated, so the layer may block more than this shows."]}}}, "comparison": {"about": "These are calculated steps on ideal slabs, and no forecast of whether or where a film grows, even where the methods agree. A rule that we built on such steps called 22 of 50 published cases of selective deposition rightly (44%), where always saying “no selectivity” gets 25. What follows comes from the same states as the rates above. The precursor's uptake is how often an empty site gains it for at least a second. Where the bound molecule stays that long, every collision is assumed to count, less any that a calculated saddle before that state turns back. Otherwise it's the collisions times the chance of its likeliest reaction that leaves its central atom there. It has a range where a product can fall back or carry that atom off, or where the whole molecule, if it ignored its neighbours, would fill most sites but leaves within a second, as the further step that uses that state up takes a second or no time. Where r²SCAN+rVV10 has a by-product leave within that second, its calculated exit is the further step, and gives no range. By our own criterion the inhibitor stays where a lone molecule takes the layer's form within 100 s at 100 Pa, and then can't return to the gas within a second. A form that loses an H to a metal, or an acidic one to a bare metallic nitride's N or a metal's adsorbed O (whose hop to the metal is assumed), stays instead unless it's over 0.2 eV uphill in free energy, with that H adsorbed or gone as H₂ at 0.1 Pa, and always where we lack the H's energy. The layer is then taken to be complete, unless heat removes one of its molecules, or takes one over the top of a scission on a metal (other than a β hydrogen's), within a second, which may only thin it, and the precursor then has no rate. Nor has it where a form that wouldn't last crosses such a top, or loses one of two fragments other than H, sooner than it returns to the gas. Otherwise, where no form stays the surface is taken to be clean, though a few molecules may still break there, and where only another form does, whose layer wasn't calculated, the precursor has no rate. A layer is full by our own cut-off on what a further molecule gains, and a missing molecule's site is as it was before the inhibitor came. Further bonds, cross-links and reactions of a molecule's leftover ligands are left out, and only a few sorts of loss were searched. A form that has given off a by-product is assumed not to return, though on a hydroxylated oxide it might, by taking a neighbouring OH's proton.", "the_inhibitor's_fate": {"W(110)": {"note": "These leave out a possible way of decomposing, which wasn't searched.", "r²SCAN+rVV10": ["thins or decomposes", "thins or decomposes", "thins or decomposes"], "rev-vdW-DF2": ["thins or decomposes", "thins or decomposes", "thins or decomposes"], "optB88-vdW": ["thins or decomposes", "thins or decomposes", "thins or decomposes"]}, "Si₃N₄": {"r²SCAN+rVV10": ["reacts too slowly to stay", "reacts too slowly to stay", "reacts too slowly to stay"], "rev-vdW-DF2": ["reacts too slowly to stay", "reacts too slowly to stay", "reacts too slowly to stay"], "optB88-vdW": ["reacts too slowly to stay", "reacts too slowly to stay", "reacts too slowly to stay"], "HSE06-D3(BJ)": ["reacts too slowly to stay", "reacts too slowly to stay", "reacts too slowly to stay"], "ωB97M-V": ["reacts too slowly to stay", "reacts too slowly to stay", "reacts too slowly to stay"]}}, "log10_of_the_precursor's_uptake_on_W(110)_over_that_on_Si₃N₄": {"without the inhibitor": {"r²SCAN+rVV10": [9.1, 8.7, 8.4], "rev-vdW-DF2": [10.5, 9.8, 9.4], "optB88-vdW": [7.8, 7.7, 7.6], "spread": [2.7, 2.1, 1.8]}}, "at_250_C": {"the inhibitor": "By r²SCAN+rVV10, on W(110) the inhibitor thins or decomposes, and on Si₃N₄ it reacts too slowly to stay. On W(110) heat breaks up a better-held molecule of the layer in very roughly 10^-6 s (C₄H₁₂NSi* → CH₃* + C₃H₉NSi*, +0.5 eV), though its fragments may rejoin. What that leaves can differ from the calculated gap. On W(110) H₂O removes a better-held molecule of the layer in about 10^1 s (C₄H₁₂NSi* + H₂O → C₄H₁₃NOSi + H*, +0.5 eV), which may only thin it, as it's crowded. What that leaves can differ from the calculated gap.", "without the inhibitor": "By r²SCAN+rVV10, on W(110) the precursor binds by 2.8 eV and stays, and is assumed to be taken up at every collision, which is an upper limit, as any barrier on its way in is left out. On W(110) its bound state already has a bond far longer than in the gas, and so is partly reacted. On Si₃N₄ the precursor is taken up by reacting (N–H* + Hf(MeCp)₂Me₂ → N–Hf(MeCp)₂Me* + CH₄), at about 10^-5 s⁻¹. Its calculated uptake is at least tenfold faster on W(110) by all 3 methods."}}, "run_times": {"about": "Measured hours of all the calculations that this pair draws on, most of which other records share. A card is a GPU.", "programs": ["dft", "dft", "PET-MAD-S 1.6.0", "dft-python", "simple-dftd3 1.7"], "r²SCAN+rVV10": {"core_hours": 1957.94, "card_hours": 1.35}, "rev-vdW-DF2": {"core_hours": 162.71}, "optB88-vdW": {"core_hours": 168.64}, "HSE06-D3(BJ)": {"core_hours": 48.54, "card_hours": 0.03}, "ωB97M-V": {"core_hours": 193.74, "card_hours": 0.06}, "searches, and other runs": {"core_hours": 567.43, "card_hours": 0.19}}}